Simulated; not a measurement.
{"film": "amorphous In–Ga–Zn oxide (In:Ga:Zn = 2:1:3)", "defect": "none", "method": "Plane-wave PAW DFT in VASP 6.6.1, with the potentials In_d, Ga_d_GW, Zn, O and H, at 450 eV, in a periodic amorphous cell of about 72 metal atoms, made self-consistent at the one k-point (¼, ¼, ¼). Each run begins with a rough one in PBEsol, which in a charged cell gives a BRMIX warning, as it starts from neutral atoms. Every run is a single point at a structure that r²SCAN relaxed in our DFT code, in a cell that a learned potential had quenched. r²SCAN and LAK are meta-GGAs, and HSE06 is a screened hybrid. A shift is a core electron's binding energy, as XPS sees it, less its element's mean in the perfect cell. An initial-state shift has no hole, and is that of the depth of r²SCAN's 1s level, for the metals too. A shift with the hole comes from the cost in total energy of taking an electron from one atom's O 1s, In 3d, Ga 2p or Zn 2p shell and out of the cell, while the valence electrons relax, without spin, and the atoms and the other core electrons are held. That cost less the 1s level's depth is set against its mean over eight O, or two atoms of that metal, drawn at random from the perfect cell, and the difference is added to the initial-state shift. So a cell's drawn atoms of one element have the same mean shift in every method, and the methods' agreement on the metals is partly by construction. The crystals were relaxed in r²SCAN in VASP, and then run likewise. In, Ga and Zn count as bonded to O within 2.65, 2.35 and 2.5 Å, and to H within 2.45, 2.2 and 2.25, and H to O within 1.3.", "film's_making": "The film is modelled by 7 cubic, periodic and stoichiometric cells of 162 atoms, with no surface and no hydrogen of their own. A learned potential cooled each from a melt, at 10 K/ps from 1,900 to 700 K, at no pressure. 3 more of this film's cells were dropped for beginning to crystallise. r²SCAN relaxed the cells to zero pressure, though a cube keeps a shear stress of about 1 GPa, and aged them: it put a vacancy (neutral, and +2) or a proton at each O, or a hydride beside each metal atom, relaxed, undid that and relaxed again, and kept any form that was over 0.04 eV lower with no O–O or metal–metal bond. A wider search can still find lower ones. A sputtered or ALD film isn't made so, and its structure may differ.", "known_errors": "An initial-state shift can have the wrong sign beside a defect: in our first 450 or so defects, r²SCAN's hole added 0.4 to 1.0 eV at a hydroxyl, and took 0.3 to 1.0 eV from a metal with trapped electrons, 0.2 ± 0.1 from a hydride's metal and 0.1 ± 0.2 from an O beside a vacancy. Beside a charged defect that was alone, with no free carriers, the shifts would be roughly 0.2 eV higher for each positive charge and lower for each negative one, which can be 100% of them, and that isn't added. The few drawn atoms leave the zero of the shifts with a hole unsure by about 0.04 eV, or 8% of a shift of 0.5 eV. In five defects' cells, a cutoff of 600 eV or four k-points moved r²SCAN's shifts by at most 0.01 eV, or 2% of their mean size. Between gases, such shifts were within about 5% of those of PySCF with all electrons, though each metal had only two or three gases. No larger cell was tried, and no second code has repeated a film.", "lab_check": "Against hydroxyls' measured O 1s shifts in eight crystalline hydroxides and oxyhydroxides, r²SCAN's were 14% (0.16 eV) off on average, mostly too small, which passes our bar of 25%. LAK's and HSE06's were 12% off. In amorphous InGaZnO₄, ZnGa₂O₄ and ZnAl₂O₄, seven separations of O 1s from a metal's line, less the same in that metal's own oxide, were 92% (0.23 eV) off in r²SCAN, which misses that bar, though the sources themselves scatter by 0.1 to 0.3 eV. The shifts of metal–metal bonds in GaSe and InSe had the right sign and were 33% too small, but are too few for a test. No shift at a vacancy or a hydride was checked.", "series": "XPS shifts: perfect cells of amorphous In–Ga–Zn oxide (In:Ga:Zn = 2:1:3)", "cell": {"name": "cell 3", "atoms": "In24 Ga12 Zn36 O90", "side_Å": 12.69, "film's_density_g/cm³": 6.06}, "atoms": [{"line": "In 3d of atom 5", "neighbours": "O at 2.14, 2.17, 2.20, 2.23, 2.23 and 2.26 Å; nearest metal Zn at 2.98 Å", "initial-state_shift_in_r²SCAN_eV": -0.03, "shift_with_the_hole_eV": {"r²SCAN": -0.06, "LAK": -0.06, "HSE06": -0.07}}, {"line": "In 3d of atom 17", "neighbours": "O at 2.11, 2.13, 2.17, 2.17, 2.21 and 2.24 Å; nearest metal Ga at 2.92 Å", "initial-state_shift_in_r²SCAN_eV": -0.13, "shift_with_the_hole_eV": {"r²SCAN": -0.1, "LAK": -0.1, "HSE06": -0.09}}, {"line": "Ga 2p of atom 24", "neighbours": "O at 1.82, 1.84, 1.86 and 1.89 Å; nearest metal Zn at 2.94 Å", "initial-state_shift_in_r²SCAN_eV": 0.26, "shift_with_the_hole_eV": {"r²SCAN": 0.32, "LAK": 0.3, "HSE06": 0.33}}, {"line": "Ga 2p of atom 34", "neighbours": "O at 1.87, 1.93, 1.95, 1.96 and 1.98 Å; nearest metal Zn at 2.87 Å", "initial-state_shift_in_r²SCAN_eV": -0.17, "shift_with_the_hole_eV": {"r²SCAN": -0.22, "LAK": -0.2, "HSE06": -0.23}}, {"line": "Zn 2p of atom 50", "neighbours": "O at 1.96, 1.97, 2.02 and 2.06 Å; nearest metal Zn at 2.67 Å", "initial-state_shift_in_r²SCAN_eV": 0.41, "shift_with_the_hole_eV": {"r²SCAN": 0.38, "LAK": 0.37, "HSE06": 0.4}}, {"line": "Zn 2p of atom 69", "neighbours": "O at 1.97, 1.97, 1.98 and 2.11 Å; nearest metal Ga at 2.95 Å", "initial-state_shift_in_r²SCAN_eV": -0.06, "shift_with_the_hole_eV": {"r²SCAN": -0.03, "LAK": -0.03, "HSE06": -0.06}}, {"line": "O 1s of atom 85", "neighbours_(and_how_many_O_each_metal_has)": "Ga at 1.83 Å (4 O), Zn at 1.91 Å (4 O), In at 2.08 Å (5 O)", "initial-state_shift_in_r²SCAN_eV": -0.08, "shift_with_the_hole_eV": {"r²SCAN": 0.0, "LAK": 0.0, "HSE06": -0.01}}, {"line": "O 1s of atom 87", "neighbours_(and_how_many_O_each_metal_has)": "Zn at 1.90 Å (4 O), In at 2.08 Å (5 O), In at 2.15 Å (6 O), In at 2.28 Å (6 O)", "initial-state_shift_in_r²SCAN_eV": 0.08, "shift_with_the_hole_eV": {"r²SCAN": -0.04, "LAK": -0.06, "HSE06": -0.04}}, {"line": "O 1s of atom 95", "neighbours_(and_how_many_O_each_metal_has)": "Ga at 1.86 Å (4 O), Zn at 1.96 Å (4 O), Zn at 2.05 Å (4 O), In at 2.26 Å (6 O)", "initial-state_shift_in_r²SCAN_eV": 0.58, "shift_with_the_hole_eV": {"r²SCAN": 0.61, "LAK": 0.6, "HSE06": 0.62}}, {"line": "O 1s of atom 99", "neighbours_(and_how_many_O_each_metal_has)": "Ga at 1.85 Å (4 O), Zn at 1.99 Å (4 O), Zn at 2.05 Å (4 O), Zn at 2.06 Å (4 O)", "initial-state_shift_in_r²SCAN_eV": 0.65, "shift_with_the_hole_eV": {"r²SCAN": 0.68, "LAK": 0.69, "HSE06": 0.68}}, {"line": "O 1s of atom 113", "neighbours_(and_how_many_O_each_metal_has)": "Ga at 1.91 Å (4 O), Zn at 2.02 Å (4 O), Zn at 2.07 Å (4 O), In at 2.21 Å (6 O)", "initial-state_shift_in_r²SCAN_eV": 0.18, "shift_with_the_hole_eV": {"r²SCAN": 0.17, "LAK": 0.18, "HSE06": 0.16}}, {"line": "O 1s of atom 123", "neighbours_(and_how_many_O_each_metal_has)": "Ga at 1.84 Å (4 O), Zn at 2.03 Å (4 O), In at 2.17 Å (6 O), In at 2.20 Å (6 O)", "initial-state_shift_in_r²SCAN_eV": -0.01, "shift_with_the_hole_eV": {"r²SCAN": 0.08, "LAK": 0.07, "HSE06": 0.07}}, {"line": "O 1s of atom 133", "neighbours_(and_how_many_O_each_metal_has)": "Zn at 1.88 Å (3 O), In at 2.07 Å (5 O), In at 2.15 Å (5 O), Zn at 2.22 Å (5 O)", "initial-state_shift_in_r²SCAN_eV": 0.32, "shift_with_the_hole_eV": {"r²SCAN": 0.2, "LAK": 0.21, "HSE06": 0.21}}, {"line": "O 1s of atom 143", "neighbours_(and_how_many_O_each_metal_has)": "Ga at 1.82 Å (4 O), Zn at 1.90 Å (4 O), In at 2.21 Å (6 O), In at 2.63 Å (6 O)", "initial-state_shift_in_r²SCAN_eV": 0.24, "shift_with_the_hole_eV": {"r²SCAN": 0.26, "LAK": 0.26, "HSE06": 0.25}}], "initial-state_shifts_of_all_its_atoms_in_r²SCAN_eV": {"In": {"atoms": 24, "standard_deviation": 0.22, "least": -0.38, "most": 0.56, "mean_by_neighbours,_where_three_or_more_have_them": {"the 8 with 5 O": 0.08, "the 14 with 6 O": -0.07}}, "Ga": {"atoms": 12, "standard_deviation": 0.23, "least": -0.52, "most": 0.28, "mean_by_neighbours,_where_three_or_more_have_them": {"the 9 with 4 O": 0.03, "the 3 with 5 O": -0.08}}, "Zn": {"atoms": 36, "standard_deviation": 0.3, "least": -0.89, "most": 0.81, "mean_by_neighbours,_where_three_or_more_have_them": {"the 31 with 4 O": -0.02}}, "O": {"atoms": 90, "standard_deviation": 0.3, "least": -0.66, "most": 0.71, "mean_by_neighbours,_where_three_or_more_have_them": {"the 8 with Ga2Zn": 0.08, "the 4 with GaZn3": 0.3, "the 4 with In2Ga": 0.07, "the 11 with In2GaZn": 0.03, "the 8 with In2Zn": -0.32, "the 15 with In2Zn2": -0.06, "the 5 with In3Zn": -0.08, "the 3 with InGaZn": -0.12, "the 7 with InGaZn2": 0.21, "the 5 with InZn2": -0.16, "the 10 with InZn3": -0.02}}}, "mean_binding_energy_of_O_1s_less_a_metal_line's,_less_the_same_in_its_crystalline_oxide_eV": {"In 3d, against In₂O₃": {"r²SCAN": 0.12, "LAK": 0.1, "HSE06": 0.11}, "Ga 2p, against β-Ga₂O₃": {"r²SCAN": -0.28, "LAK": -0.28, "HSE06": -0.27}, "Zn 2p, against ZnO": {"r²SCAN": -0.35, "LAK": -0.38, "HSE06": -0.31}}, "mean_seconds_for_one_hole_on_16_vCPUs,_with_the_last_two_starting_from_r²SCAN's_orbitals": {"the start in PBEsol": 218, "r²SCAN": 366, "LAK": 434, "HSE06": 2329}, "run_times": ["r²SCAN ground state, with core levels and field gradients, in VASP (162 atoms): 637 s on 16 vCPUs (Intel Xeon).", "single points with a core hole in r²SCAN, then LAK, then HSE06, in VASP, 14 runs (162 atoms): 2,542 to 4,329 s each on 16 vCPUs (AMD EPYC, Intel Xeon).", "LAK ground state, with core levels and field gradients, in VASP (162 atoms): 962 s on 16 vCPUs (AMD EPYC).", "HSE06 ground state, with core levels and field gradients, in VASP (162 atoms): 2,185 s on 16 vCPUs (AMD EPYC)."]}